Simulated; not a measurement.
{"material": "amorphous Mg₇₀Cu₂₁Au₉", "nominal_atomic_percent": {"Au": 9.0, "Cu": 21.0, "Mg": 70.0}, "how_its_cells_were_made": "The learned potential PET-MAD-S 1.6 cooled 6 melts of about 100 atoms (starting temperature 1400 to 1600 K) at 15 to 17 K/ps, with its pressure corrected to DFT's, to 45% of their starting temperature, and then to 300 K in a few ps. VASP, in r²SCAN at one k-point, without spin, then relaxed each glass's atoms and volume at 0 K. So fast a quench leaves more disorder than a real glass has, and the composition may really crystallise or unmix.", "cell": "Number 3 of 6. One cell's values scatter about the glass's.", "atoms_in_the_cell": {"Au": 9, "Cu": 21, "Mg": 70}, "structure": {"method": "A learned potential's quench, relaxed in r²SCAN by VASP.", "cubic_cell_side_angstrom": 12.401, "positions_angstrom": {"Au": [[2.41, 2.85, 7.27], [1.15, 5.88, 2.4], [4.95, 3.74, 3.95], [9.9, 3.32, 5.42], [4.97, 7.78, 1.53], [2.66, 9.23, 0.85], [11.67, 6.02, 10.64], [10.94, 11.71, 6.34], [6.4, 4.19, 7.85]], "Cu": [[1.86, 5.38, 7.23], [0.17, 10.28, 0.07], [8.32, 9.34, 11.63], [7.13, 2.5, 11.44], [9.93, 11.12, 11.36], [5.69, 12.1, 2.36], [6.02, 5.63, 0.45], [6.39, 7.64, 11.07], [7.39, 6.42, 5.9], [2.53, 2.08, 0.2], [6.45, 1.6, 3.85], [10.06, 1.08, 10.45], [8.43, 4.9, 0.14], [1.63, 9.06, 5.1], [11.43, 2.26, 1.99], [10.26, 6.14, 5.35], [3.74, 0.53, 7.73], [1.26, 3.33, 1.84], [10.09, 6.89, 0.21], [2.24, 11.38, 9.05], [7.73, 11.92, 3.71]], "Mg": [[3.92, 1.8, 2.41], [8.47, 0.99, 5.88], [6.63, 3.28, 1.66], [7.33, 3.87, 5.18], [7.72, 7.53, 1.07], [6.09, 6.27, 3.47], [3.36, 10.82, 3.04], [11.08, 7.12, 2.79], [1.65, 6.79, 9.54], [7.58, 12.27, 10.7], [0.53, 3.92, 9.23], [9.65, 11.3, 8.68], [6.31, 9.63, 3.06], [0.76, 11.34, 4.88], [5.24, 0.8, 0.0], [1.86, 9.45, 10.66], [3.28, 10.6, 6.66], [8.89, 6.9, 10.31], [8.92, 5.09, 2.83], [0.51, 7.49, 0.26], [0.67, 6.61, 5.07], [8.04, 11.54, 1.14], [11.23, 8.92, 5.42], [5.77, 8.67, 6.05], [10.77, 1.77, 7.91], [4.69, 5.45, 6.07], [3.11, 7.64, 3.48], [4.5, 3.6, 11.83], [4.29, 8.76, 9.19], [3.8, 4.75, 8.97], [2.78, 1.07, 5.14], [11.11, 8.84, 10.44], [4.56, 11.6, 9.98], [12.3, 3.93, 6.45], [1.16, 0.72, 2.3], [11.7, 6.63, 7.85], [9.08, 1.82, 3.18], [1.69, 4.67, 11.9], [8.6, 8.04, 4.18], [5.33, 2.09, 9.4], [5.5, 9.99, 12.38], [5.15, 2.29, 6.37], [11.74, 1.45, 4.72], [12.36, 2.09, 11.83], [2.84, 7.67, 6.86], [6.38, 12.03, 7.77], [2.42, 11.84, 12.26], [3.89, 6.85, 11.61], [0.58, 9.47, 2.61], [5.47, 11.84, 5.02], [9.32, 2.26, 0.33], [0.44, 9.79, 7.77], [9.08, 4.9, 7.54], [6.76, 4.85, 10.45], [11.72, 4.26, 3.63], [11.29, 4.67, 0.73], [8.34, 10.49, 5.95], [0.96, 0.53, 7.43], [12.27, 11.85, 10.25], [7.21, 9.53, 9.3], [2.45, 1.6, 9.95], [9.09, 7.99, 7.34], [9.96, 3.9, 10.4], [11.07, 12.28, 0.93], [10.23, 11.18, 3.66], [2.32, 4.08, 4.52], [8.08, 2.21, 8.8], [3.7, 5.02, 1.88], [6.35, 6.82, 8.36], [10.23, 9.38, 1.06]]}}, "density": {"method": "The volume that VASP's r²SCAN gave after the learned potential's quench.", "known_error": "Against 31 measured amorphous metals it was 3% high on average, and its root-mean-square error in a change was 9%.", "g_per_cm3": 4.19}, "resistivity": {"method": "Calculated by the Kubo–Greenwood formula, in r²SCAN without spin, by our plane-wave PAW DFT code, at 500 eV on a shifted 3×3×3 mesh. The formula's delta function is broadened to a half-width of 0.1 eV at 1/e of its height. The conductivity is averaged over the axes. The structure is VASP's relaxed one, with no thermal motion, so the temperature enters only by the Fermi function. Spin–orbit coupling, localisation beyond the cell, and a real sample's impurities, voids and surfaces are left out.", "known_error": "It narrowly missed our bar on 93 measured amorphous metals with under 40% of Mn, Fe and Co. It was about 10% low on average, and the root-mean-square error of the logarithm was 26% (32% among films), against 53% for one constant. By a split made afterwards, the 71 that are based on transition metals give 21% against 28%, with 83% of clearly different pairs in the right order, where our bar is 85%. All ten that measure over 300 µΩ cm came out at 0.4 to 0.7 of that. Only one of the 93 held nitrogen, and none was a boride or phosphide of an early transition metal.", "cautions": ["Some of these results are doubtful; see the notes after them."], "at_300_k_microohm_cm": 53.4, "at_other_broadenings_microohm_cm": {"0.05 eV": 59.5, "0.2 eV": 62.5, "0.4 eV": 72.2}, "notes_on_the_results": {"cautions": ["In this cell, the program found no broadening at which the conductivity is level at 300 K.", "Among the 16 checked alloys that were calculated at under 100 µΩ cm, one constant did nearly as well as this method (27% against 24%), and so good a conductor can need a larger cell."]}}, "density_of_states": {"method": "Our sums over the same levels, in r²SCAN without spin, by our plane-wave PAW DFT code, each broadened by exp(−x²/s²) with s = 0.15 eV, and counting both spins.", "known_error": "It wasn't checked against measurements. A measured Sommerfeld coefficient is larger than the bare one, by the electrons' coupling to vibrations and spins.", "at_the_fermi_level_per_ev_and_atom": 0.31}, "run_times": ["r²SCAN ground state and Kubo–Greenwood sums in our DFT code (100 atoms): 221 s on 16 vCPUs (AMD EPYC)."]}